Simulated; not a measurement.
{"formula": "SrMg9Ga2", "space_group": "I4_1/amd", "property": "Bader charges", "method": {"name": "r²SCAN, with Bader's analysis of the density", "program": "our DFT code", "known_error": "In our tests on over 100 crystals, our DFT code's and VASP's mean charges of an element differed by 0.01 e in the median, and by about 0.3 e at most, in perchlorates, where our DFT code's match a calculation with all the electrons."}, "notes": ["A Bader charge is not an oxidation state: in a salt it's usually smaller, and in an alloy it also counts how the atoms share the space.", "Our own script averages the atoms' charges, and gives any maximum of the density on a bond between two like atoms of a non-metal or metalloid to those atoms.", "Electrons between the atoms, as in an electride, count as an atom's unless the density has a maximum there."], "caution": "Some of these results are doubtful; see the notes after them.", "structure": {"origin_choice": 2, "cell": {"a": 12.046, "c": 7.703}, "sites": [["Sr", "4a", 0, 0.75, 0.125], ["Mg", "4b", 0, 0.25, 0.375], ["Mg", "32i", 0.1231, 0.0502, 0.1857], ["Ga", "8d", 0, 0, 0.5]], "relaxed_in": "r²SCAN", "starting_structure": "a calculated one from the Alexandria database"}, "values": {"mean_charges_e": {"Sr": 1.29, "Mg": null, "Ga": -3.89}, "mean_basin_volumes_Å3": {"Sr": 23.7, "Mg": 14.2, "Ga": 56.4}, "electrons_outside_the_atoms_per_formula_unit": null}, "ground_state": {"method": "r²SCAN", "program": "our DFT code", "energy_above_hull_meV_per_atom": 31, "magnetic_order": "none"}, "notes_on_the_results": {"notes": ["The density has maxima away from the nuclei, whose 1.42 electrons per formula unit belong to no atom.", "Some are so faint that a small change of the density could remove them. Mg has +0.88 e with them and about +0.72 without, so its charge is not settled.", "The basins leave out 5% of the cell, where the density is under 0.001 electrons per bohr³ or belongs to no atom."]}, "run_times": {"this_property": ["Our DFT code, r²SCAN single point with Bader charges (24 atoms, 160 k-points): 24 s on 16 vCPUs (AMD EPYC)."]}}